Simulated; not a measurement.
{"formula": "Ba3Ir4Ge16", "space_group": "I4/mmm", "property": "Bader charges", "method": {"name": "r²SCAN, with Bader's analysis of the density", "program": "our DFT code", "known_error": "In our tests on over 100 crystals, our DFT code's and VASP's mean charges of an element differed by 0.01 e in the median, and by about 0.3 e at most, in perchlorates, where our DFT code's match a calculation with all the electrons."}, "notes": ["Sites are numbered by element in the order of the structure's list, and are given only where an element's atoms differ by 0.05 e or more.", "A Bader charge is not an oxidation state: in a salt it's usually smaller, and in an alloy it also counts how the atoms share the space.", "Our own script averages the atoms' charges, and gives any maximum of the density on a bond between two like atoms of a non-metal or metalloid to those atoms.", "Electrons between the atoms, as in an electride, count as an atom's unless the density has a maximum there.", "The values leave out spin–orbit coupling."], "structure": {"cell": {"a": 6.557, "c": 22.374}, "sites": [["Ba", "2a", 0, 0, 0], ["Ba", "4d", 0, 0.5, 0.25], ["Ir", "8g", 0, 0.5, 0.0893], ["Ge", "4e", 0, 0, 0.1967], ["Ge", "4e", 0, 0, 0.3082], ["Ge", "8j", 0.2264, 0.5, 0], ["Ge", "16m", 0.2433, 0.2433, 0.1302]], "relaxed_in": "r²SCAN", "starting_structure": "a calculated one from the Materials Project"}, "values": {"mean_charges_e": {"Ba": 1.29, "Ir": -1.07, "Ge": 0.03}, "charges_of_unlike_sites_e": {"Ba1": 1.35, "Ba2": 1.26, "Ge1": -0.5, "Ge2": -0.37, "Ge3": 0.21, "Ge4": 0.17}, "mean_basin_volumes_Å3": {"Ba": 25.5, "Ir": 22.7, "Ge": 19.6}}, "ground_state": {"method": "r²SCAN", "program": "our DFT code", "energy_above_hull_meV_per_atom": 15, "magnetic_order": "none"}, "run_times": {"this_property": ["Our DFT code, r²SCAN single point with Bader charges (23 atoms, 243 k-points): 27 s on 16 vCPUs (AMD EPYC)."]}}